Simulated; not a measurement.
{"material": "amorphous Ge₁₄Te₇₃Se₁₃", "nominal_atomic_percent": {"Ge": 14.0, "Se": 13.0, "Te": 73.0}, "how_its_cells_were_made": "A learned potential (a NEP) cooled 6 melts of about 100 atoms (starting temperature 1200 K) at 0.7 K/ps, under 0.3 GPa, and another, PET-MAD, annealed them. VASP, in r²SCAN+rVV10 without spin, then relaxed each glass's atoms and volume at 0 K. The melts were cooled under a load, which was chosen to bring six trial glasses near their measured densities. So fast a quench leaves more disorder than a real glass has, and the composition may really crystallise or unmix.", "cell": "Number 3 of 6. One cell's values scatter about the glass's.", "atoms_in_the_cell": {"Ge": 14, "Se": 13, "Te": 73}, "structure": {"method": "A learned potential's quench, last relaxed in r²SCAN+rVV10 by our DFT code.", "cubic_cell_side_angstrom": 15.174, "positions_angstrom": {"Ge": [[6.75, 13.88, 5.27], [10.53, 14.27, 4.19], [4.43, 14.0, 11.35], [11.51, 4.26, 7.3], [5.37, 0.06, 7.74], [14.7, 8.74, 10.3], [13.08, 2.96, 1.32], [2.74, 10.69, 10.55], [14.74, 4.06, 8.93], [13.24, 14.08, 12.31], [14.91, 12.66, 5.09], [2.3, 12.55, 2.86], [11.31, 9.29, 13.55], [8.62, 15.12, 11.02]], "Se": [[2.02, 8.62, 13.32], [1.94, 11.71, 5.05], [14.04, 0.27, 9.14], [0.33, 10.95, 10.52], [6.26, 1.99, 8.82], [15.14, 14.97, 4.84], [8.24, 14.8, 3.66], [7.26, 13.76, 7.61], [3.44, 2.54, 10.67], [1.92, 5.61, 2.32], [4.84, 0.18, 5.41], [13.58, 5.44, 7.34], [1.7, 10.81, 1.32]], "Te": [[11.02, 2.88, 5.08], [12.04, 7.83, 4.74], [13.73, 9.62, 7.02], [10.3, 13.59, 9.32], [1.55, 5.54, 9.96], [2.11, 4.01, 5.95], [5.92, 11.71, 14.86], [8.23, 10.26, 5.66], [3.19, 3.68, 14.97], [8.31, 10.36, 8.4], [8.38, 9.03, 1.56], [14.04, 12.33, 7.48], [11.15, 9.29, 0.96], [0.31, 14.83, 11.21], [11.63, 0.95, 12.64], [13.79, 10.28, 13.73], [7.01, 2.36, 13.09], [4.0, 1.05, 12.7], [10.58, 2.19, 1.38], [5.43, 1.84, 1.52], [7.92, 7.62, 14.01], [14.74, 1.57, 14.92], [3.58, 4.78, 8.19], [3.5, 8.3, 11.22], [5.87, 11.43, 4.79], [4.07, 11.2, 8.35], [12.14, 8.52, 9.78], [7.04, 9.96, 12.68], [9.36, 4.02, 13.1], [5.26, 6.56, 4.37], [8.05, 5.98, 11.54], [11.36, 0.33, 6.36], [3.1, 9.08, 2.62], [7.6, 4.89, 6.58], [7.25, 3.34, 3.02], [4.91, 3.79, 4.79], [3.26, 14.73, 0.22], [0.32, 1.85, 7.74], [0.93, 14.78, 2.42], [9.73, 10.9, 12.11], [8.3, 11.78, 0.98], [3.06, 12.22, 12.67], [11.74, 7.05, 12.14], [14.99, 7.4, 12.6], [10.99, 2.72, 9.33], [5.4, 4.4, 11.09], [13.01, 5.27, 0.08], [0.5, 3.82, 13.74], [13.44, 11.8, 3.08], [7.07, 7.94, 8.9], [0.9, 6.66, 4.42], [13.43, 12.89, 14.61], [6.22, 5.98, 1.83], [9.68, 14.3, 13.36], [4.34, 5.6, 13.41], [0.68, 7.92, 8.09], [11.6, 14.79, 1.84], [13.11, 3.72, 10.92], [4.45, 8.46, 8.0], [4.73, 13.3, 2.12], [7.57, 0.55, 15.13], [9.87, 6.29, 7.46], [14.11, 8.04, 2.99], [10.34, 5.5, 1.01], [8.29, 2.26, 7.19], [1.54, 3.09, 2.82], [14.1, 3.16, 3.73], [12.18, 12.21, 10.75], [11.03, 11.69, 4.4], [3.25, 14.34, 9.0], [6.8, 13.07, 10.93], [5.11, 8.54, 0.79], [10.2, 5.87, 3.78]]}}, "density": {"method": "The volume that VASP's r²SCAN+rVV10 gave after the learned potential's quench.", "known_error": "It was about 4% under the measured density in 32 chalcogenide glasses and films.", "g_per_cm3": 5.4}, "thermal_conductivity": {"method": "Calculated by the harmonic theory of Allen and Feldman, in r²SCAN+rVV10 without spin, by our plane-wave PAW DFT code. That relaxed the cell's atoms again at its volume, to 0.003 eV/Å, and found its force constants by perturbation theory, at 300 eV and Γ. They were interpolated to 4×4×4 wavevectors. The long-ranged forces of the Born charges are left out in this cell, where the filled and empty levels at that k-point, which may be a defect's, lie within 0.5 eV, and the levels there are smeared by 0.05 eV. A mode's diffusivity sums its couplings to the others by the heat flux, and we gave that sum's delta function a Gaussian's standard deviation of 0.27 meV, which is four spacings of the lower half of the modes. The modes have Bose–Einstein statistics, and the structure is frozen at every temperature. Anharmonicity, the long free paths of sound waves, any electrons' heat and a film's interfaces are left out.", "known_error": "It usually reads low, and it failed its check on changes. For about 35 chalcogenide glasses and films at room temperature, it gave a median of about 0.75 of the measured value, and 0.6 to 1.15 for eight in ten. Most bulk selenides read about 0.7, as did Ge₂Sb₂Te₅, the best-measured film, while one laboratory's films and two Te-rich glasses mostly read high. It followed the changes among bulk Ge–Ga–Se glasses, but among like tellurides it did worse than assuming none. Other temperatures are unchecked, and many such glasses soften or crystallise below 600 K.", "at_300_k_w_per_m_k": 0.121, "along_x_y_and_z_at_300_k_w_per_m_k": [0.123, 0.129, 0.11], "by_temperature_w_per_m_k": {"100 K": 0.115, "150 K": 0.119, "200 K": 0.12, "250 K": 0.121, "300 K": 0.121, "400 K": 0.121, "500 K": 0.122, "600 K": 0.122}}, "run_times": ["r²SCAN+rVV10 relaxation, perturbation theory and Allen–Feldman sums in our DFT code (100 atoms): 3,220 s on 16 vCPUs (AMD EPYC)."]}